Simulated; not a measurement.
{"formula": "Ca2MgRh4Sb3", "space_group": "P-4m2", "property": "relaxed structure and formation energy", "method": {"name": "r²SCAN", "program": "dft", "known_error": "On compounds other than oxides and halides in our tests, it missed measured formation enthalpies by 0.06 eV per atom and volumes by 1.6% on average. Its competing phases and elements may have used any of our builds. Put on one zero, their energies agreed within 0.13 meV per atom in nine of ten, but about one magnetic run in fifty ended in another state."}, "notes": ["A learned potential took the relaxation's first steps, and DFT finished it. No distortion of lower symmetry was looked for, except any that an order of spins or orbitals brings, so the crystal may be unstable against one.", "The values with spin–orbit coupling rest on a further run, with no atom moved. All the others leave it out.", "The hull is built from a list of measured and predicted phases of these elements, in the same method. Most of those were relaxed by a learned potential and then loosely by DFT, which in a few left the potential's cell as it was.", "In our tests the cohesive energies of 22 transition metals missed by 0.4 eV per atom on average, and a compound carries its elements' errors in proportion.", "The states at the Fermi level are averaged over about 0.1 eV.", "A label such as Rh1 counts that element's sites, in the structure's order.", "Our list of phases has no other structure of this formula, so none was compared."], "structure": {"cell": {"a": 4.299, "c": 11.124}, "sites": [["Ca", "2g", 0, 0.5, 0.2495], ["Mg", "1a", 0, 0, 0], ["Rh", "1c", 0.5, 0.5, 0.5], ["Rh", "1d", 0, 0, 0.5], ["Rh", "2g", 0, 0.5, 0.8631], ["Sb", "1b", 0.5, 0.5, 0], ["Sb", "2g", 0, 0.5, 0.6336]], "relaxed_in": "r²SCAN", "before_relaxation": {"source": "a calculated one from the Alexandria database", "space_group": "P-4m2", "cell": {"a": 4.32, "c": 11.242}, "sites": [["Ca", "2g", 0, 0.5, 0.2502], ["Mg", "1a", 0, 0, 0], ["Rh", "1c", 0.5, 0.5, 0.5], ["Rh", "1d", 0, 0, 0.5], ["Rh", "2g", 0, 0.5, 0.8629], ["Sb", "1b", 0.5, 0.5, 0], ["Sb", "2g", 0, 0.5, 0.634]]}}, "values": {"formation_energy_eV_per_atom": -0.763, "energy_above_hull_meV_per_atom": 50, "cohesive_energy_eV_per_atom": 4.29, "band_gap_eV": 0.0, "states_at_fermi_level_per_eV_per_atom": 0.57, "unenhanced_sommerfeld_coefficient_mJ_per_K2_per_mol_of_atoms": 1.34, "density_g_per_cm3": 7.12, "volume_Å3_per_atom": 20.55, "magnetic_order": "none", "formation_energy_with_spin_orbit_eV_per_atom": -0.758, "band_gap_with_spin_orbit_eV": 0.0, "states_at_fermi_level_with_spin_orbit_per_eV_per_atom": 0.57, "dimensions_of_bonding": 3, "is_polar": false, "nearest_neighbours_Å": {"Rh–Sb": 2.55, "Mg–Rh": 2.63, "Ca–Rh": 3.29}, "neighbours": {"Ca": "8 Rh (4 at 3.29 and 4 at 3.52 Å), 6 Sb (4 at 3.31 and 2 at 3.51 Å) and 2 Mg at 3.51 Å", "Mg": "4 Rh at 2.63 Å, 4 Sb at 3.04 Å and 4 Ca at 3.51 Å [distorted cuboctahedron]", "Rh1 and Rh2": "4 Sb at 2.61 Å, 4 Rh at 3.04 Å and 4 Ca at 3.52 Å", "Rh3": "3 Sb (1 at 2.55 and 2 at 2.63 Å), 2 Mg at 2.63 Å and 4 Ca at 3.29 Å", "Sb1": "4 Rh at 2.63 Å, 4 Mg at 3.04 Å and 4 Ca at 3.51 Å [distorted cuboctahedron]", "Sb2": "5 Rh (1 at 2.55 and 4 at 2.61 Å) and 4 Ca at 3.31 Å"}, "lowest_mixture_of_other_formulas": [{"formula": "Ca4Rh7Sb6", "space_group": "Im-3m", "share_of_atoms": 0.658, "formation_energy_eV_per_atom": -0.829, "structure_is_from": "Alexandria"}, {"formula": "Mg3Rh4Sb", "space_group": "Im-3m", "share_of_atoms": 0.258, "formation_energy_eV_per_atom": -0.649, "structure_is_from": "our own calculations"}, {"formula": "Ca4Sb3", "space_group": "Pbam", "share_of_atoms": 0.068, "formation_energy_eV_per_atom": -1.208, "structure_is_by_analogy": true}, {"formula": "Ca2MgSb2", "space_group": "Cmc2_1", "share_of_atoms": 0.016, "formation_energy_eV_per_atom": -1.071, "structure_is_from": "OQMD"}], "energy_above_that_mixture_meV_per_atom": 50}, "notes_on_the_results": {"notes": ["The formation energy is relative to fcc Ca, hcp Mg, fcc Rh and rhombohedral Sb.", "No lower state came from starting with parallel or opposed spins."]}, "run_times": {"relaxation_and_ground_state": ["The learned potential PET-MAD, first guess at the structure, which DFT may not use (10 atoms): 14 s on 4 vCPUs (AMD EPYC).", "r²SCAN single point, 11 runs: from 14 s (10 atoms, 144 k-points, light settings) to 36 s (20 atoms, 72 k-points, spin-polarised, light settings) on 4 vCPUs (AMD EPYC), summing to 4.4 min.", "r²SCAN single point (20 atoms, 72 k-points, spin-polarised, light settings): 18 s on 16 vCPUs (AMD EPYC).", "r²SCAN relaxation (10 atoms, 196 k-points, 6 steps): 15 s on 16 vCPUs (AMD EPYC).", "r²SCAN single point with band energies (10 atoms, 256 k-points, bands at 121 k-points): 18 s on 16 vCPUs (AMD EPYC).", "r²SCAN single point with density of states (10 atoms, 147 k-points, 1,176-point k-mesh for the density of states): 16 s on 16 vCPUs (AMD EPYC).", "r²SCAN+SOC single point with density of states (10 atoms, 147 k-points, 1,176-point k-mesh for the density of states): 49 s on 16 vCPUs (AMD EPYC).", "Together these used 50 vCPU-minutes."]}}